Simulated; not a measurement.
{"formula": "Ag2InBS4", "space_group": "I-4", "property": "electronic permittivity and Born charges", "method": {"name": "HSE06 perturbation theory, with the ions held, on the structure from r²SCAN", "program": "dft", "known_error": "In our tests of HSE06 on 19 crystals without moments, the electronic permittivity was typically 2% from the measured one, and at worst 35% too low."}, "notes": ["Those differ slightly, which adds to the error of any difference between the runs, and can by itself fail a check.", "The indices and the reflectance, at normal incidence, hold well below the gap and above the vibrations, and the polarisability is by Clausius and Mossotti's relation. A single permittivity is a mean over directions, and the single index and the reflectance follow from the mean electronic permittivity. The principal indices are listed lowest first, and the birefringence is their spread.", "Tensors have x along a and y in the plane of a and b, and a Born tensor is that of the atom at its site's listed position, with a row for each direction of the field. An element's sites are numbered in the structure's order.", "The structure's stability wasn't tested in HSE06.", "The remaining notes are on the crystal's structure and ground state.", "r²SCAN puts Cu's and Ag's filled d levels too high, so such a compound's gap is typically 0.6 to 1.1 eV too narrow, and can close."], "caution": "Some of these results are doubtful; see the notes after them.", "values": {"electronic_permittivity": 6.22, "refractive_index": 2.49, "principal_refractive_indices": [2.471, 2.505, 2.505], "birefringence": 0.034, "reflectance_below_the_gap": 0.183, "electronic_polarisability_Å3_per_formula_unit": 24.5, "electronic_permittivity_tensor": [[6.28, 0, 0], [0, 6.28, 0], [0, 0, 6.11]], "born_charges_e": [{"site": "Ag1", "mean": 1.05, "tensor": [[1.06, -0.09, 0], [0.09, 1.06, 0], [0, 0, 1.02]]}, {"site": "Ag2", "mean": 1.17, "tensor": [[1.37, -0.03, 0], [0.03, 1.37, 0], [0, 0, 0.76]]}, {"site": "In", "mean": 3.02, "tensor": [[2.92, -0.14, 0], [0.14, 2.92, 0], [0, 0, 3.23]]}, {"site": "B", "mean": 1.92, "tensor": [[1.97, 0.4, 0], [-0.4, 1.97, 0], [0, 0, 1.81]]}, {"site": "S", "mean": -1.79, "tensor": [[-1.72, 0.23, 0.3], [0.3, -1.94, -0.66], [0.28, -0.51, -1.7]]}]}, "structure": {"cell": {"a": 5.657, "c": 10.108}, "sites": [["Ag", "2a", 0, 0, 0], ["Ag", "2c", 0, 0.5, 0.25], ["In", "2b", 0, 0, 0.5], ["B", "2d", 0, 0.5, 0.75], ["S", "8g", 0.1993, 0.2954, 0.6437]], "relaxed_in": "r²SCAN", "starting_structure": "a calculated one, made by putting other elements into a structure from the Materials Project or the Crystallography Open Database and relaxing it with the learned potential PET-OMat"}, "ground_state": {"method": "r²SCAN", "program": "dft", "energy_above_hull_meV_per_atom": 23, "magnetic_order": "none"}, "notes_on_the_results": {"notes": ["Where the gap without exact exchange is narrow or closed, as it is here, HSE06's electronic permittivity can be far off."]}, "run_times": {"this_property": ["HSE06 single point (8 atoms, 32 k-points): 11 s on 16 vCPUs (AMD EPYC).", "HSE06 DFPT permittivity and Born charges with their ground state (8 atoms, 32 k-points): 4.8 min on 16 vCPUs (AMD EPYC).", "HSE06 DFPT permittivity and Born charges with their ground state (8 atoms, 5×5×5 k-mesh, 6×6×6 k-mesh for the field's response in a reduced basis, 10×10×10 k-mesh for the sum of the electric susceptibility, 3×3×3 k-mesh for the exact exchange in that response): 10 min on 32 vCPUs (AMD EPYC).", "r²SCAN DFPT permittivity and Born charges with their ground state (8 atoms, 32 k-points): 57 s on 4 vCPUs (AMD EPYC).", "r²SCAN DFPT permittivity and Born charges with their ground state (8 atoms, 5×5×5 k-mesh, further k-points of its own for the field's response): 2.7 min on 4 vCPUs (AMD EPYC 7R43).", "Together these used 7.0 vCPU-hours."]}}